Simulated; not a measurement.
{"formula": "BiOBr", "space_group": "P4/nmm", "property": "relaxed structure and ground state", "method": {"name": "optB88-vdW", "program": "VASP 6.6.1", "in_general": "The crystal is relaxed with density functional theory in VASP, a plane-wave PAW code, using optB88-vdW, a nonlocal van der Waals functional, with spin. DFT starts from a learned potential's guess (PET-MAD or PET-OMat) where that lies near the starting structure, and from the starting structure too where the guess goes far. A few collinear magnetic orders are tried wherever a moment survives, and the relaxation keeps the starting symmetry unless such an order lowers it. All this is at 0 K, for perfectly ordered crystals, without zero-point energy, spin–orbit coupling or a Hubbard U. VASP gives the energies, forces and stresses, and our own optimiser moves the atoms and the cell, with the stress corrected for the finite cutoff.", "caveats": ["Spin–orbit coupling, which is left out, may narrow this gap. In our tests on 266 insulators with bismuth, pooled over methods from PBE and r²SCAN to hybrids and G₀W₀, it took 0.45 eV off the gap in the median, and up to 1.7."]}, "values": {"volume_Å3_per_atom": 21.57, "density_g_per_cm3": 7.82, "formation_energy_eV_per_atom": -1.257, "band_gap_eV": 2.17, "least_direct_gap_eV": 2.3, "magnetic_order": "none"}, "structure": {"origin_choice": 2, "cell": {"a": 3.957, "c": 8.268}, "sites": [["Bi", "2c", 0.25, 0.25, 0.1528], ["O", "2a", 0.75, 0.25, 0], ["Br", "2c", 0.25, 0.25, 0.657]], "relaxed_in": "optB88-vdW", "starting_structure": "a measured one from the Crystallography Open Database", "before_relaxation": {"space_group": "P4/nmm", "origin_choice": 2, "cell": {"a": 3.916, "c": 8.077}, "sites": [["Bi", "2c", 0.25, 0.25, 0.154], ["O", "2a", 0.75, 0.25, 0], ["Br", "2c", 0.25, 0.25, 0.653]]}}, "measured": ["Measured at an unlisted temperature: a = 3.916 Å and c = 8.077 Å (Wyckoff, Crystal Structures, volume 1, 1963; COD 9009161). The relaxed volume is 4.5% larger. In the measured cell, the relaxed fractional coordinates put every atom within 0.04 Å of its measured place."], "notes_on_the_results": {"notes": ["Relaxed BiOBr: space group P4/nmm, 6 atoms in the primitive cell, 21.57 Å³ per atom, 7.82 g/cm³", "Neighbours: Bi has 4 O at 2.35 Å and 4 Br at 3.21 Å [BiO₄Br₄ square antiprism]. O has 4 Bi at 2.35 Å. Br has 4 Bi at 3.21 Å. The shortest Bi–Bi distance is 3.77 Å.", "The strongest bonds, judged by their lengths, form layers, and the shortest contact between those is Br–Br at 3.82 Å.", "Formation energy: −1.257 eV per atom, from rhombohedral Bi (space group R-3m), O₂ molecules and solid Br₂ (space group Cmce).", "Magnetism: no moments survive from a start with parallel spins.", "Band gap (optB88-vdW): 2.17 eV, indirect, from a point near k = (0.42, 0, 0.5) to Z. The least direct gap is 2.30 eV, at Z. Spin–orbit coupling, which is left out, may narrow this gap. In our tests on 266 insulators with bismuth, pooled over methods from PBE and r²SCAN to hybrids and G₀W₀, it took 0.45 eV off the gap in the median, and up to 1.7. Here k is in the reciprocal axes of the conventional cell."]}, "run_times": {"this_calculation": ["VASP, optB88-vdW single point (6 atoms, 75 k-points, spin-polarised, light settings): 34 s on 16 vCPUs (AMD EPYC).", "The learned potential PET-OMat, finite-difference Hessian to precondition DFT's relaxation, 2 runs (6 atoms): 11 to 14 s each on 4 vCPUs (AMD EPYC).", "VASP, optB88-vdW relaxation, 2 runs (6 atoms): 76 s (75 k-points, 4 steps) and 77 s (144 k-points, 3 steps) on 16 vCPUs (Intel Xeon).", "VASP, optB88-vdW single point with band energies (6 atoms, 64 k-points, bands at 99 k-points): 49 s on 16 vCPUs (Intel Xeon).", "Together these used 65 vCPU-minutes."]}}